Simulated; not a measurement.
{"formula": "Rb2GeCl6", "space_group": "Fm-3m", "property": "refractive index and optical absorption", "method": {"name": "r²SCAN+rVV10 by independent particles, moved to HSE06's gap, without excitons, local fields, phonons or spin–orbit coupling", "program": "dft", "known_error": "In our tests on 54 crystals with direct gaps over 1.2 eV, it missed the refractive index measured below the gap by 3% on average, while Abbe numbers were about a quarter too high, and absorption near the edge was often only half the measured."}, "notes": ["The onsets share the error of HSE06's gap. In our tests on 31 oxides and halides of Zn, Cd, Ga, In, Ge, Sn or Sb, HSE06's gap was nearly always narrower than the measured one, by 0.55 eV on average.", "The remaining notes are on the crystal's structure and ground state.", "The gap of a halide in r²SCAN+rVV10 is typically 25 to 35% too narrow, by our tests."], "values": {"refractive_index_at_long_wavelengths": 1.76, "electronic_permittivity": 3.11, "refractive_index_at_589_nm": 1.8, "abbe_number": 32, "onset_of_direct_absorption_at_1_per_μm_eV": 3.82, "onset_above_band_gap_eV": 0.56, "onset_of_direct_absorption_at_10_per_μm_eV": 4.66, "direct_absorption_at_589_nm_per_μm": 0, "efficiency_of_an_ideal_solar_cell_0.5_μm_thick_by_direct_absorption_percent": 0.2}, "structure": {"cell": {"a": 9.821}, "sites": [["Rb", "8c", 0.25, 0.25, 0.25], ["Ge", "4a", 0, 0, 0], ["Cl", "24e", 0.235, 0, 0]], "relaxed_in": "r²SCAN+rVV10", "starting_structure": "a calculated one, made by putting other elements into a structure from the Materials Project or the Crystallography Open Database and relaxing it with the learned potential PET-OMat"}, "ground_state": {"method": "r²SCAN+rVV10", "program": "dft", "energy_above_hull_meV_per_atom": 0, "magnetic_order": "none"}, "notes_on_the_results": {"notes": ["Every transition is moved up by 0.93 eV, which makes the least direct gap 3.26 eV, as in HSE06. That is also its band gap.", "The transition across r²SCAN+rVV10's least direct gap, at Γ, is forbidden or nearly so: its Kane energy 2|p|²/m is under 0.01 eV. The first transition at that point whose mean Kane energy is 1 eV or more lies 0.55 eV higher.", "Direct absorption that is under 1 per μm, but can still matter in a thick piece, begins at the least direct gap of 3.26 eV.", "Up to 10 eV, the mean ε₂, smoothed by 0.1 eV, has peaks of 0.93 at 4.8 eV and 4.1 at 7.9 eV."]}, "run_times": {"this_property": ["HSE06 single point (9 atoms, 4×4×4 k-mesh): 8 s on 16 vCPUs (Intel Xeon).", "r²SCAN+rVV10 single point with independent-particle optics (9 atoms, 4×4×4 k-mesh, 81 bands, k·p interpolation between the k-points): 23 s on 4 vCPUs (AMD EPYC).", "r²SCAN+rVV10 single point with independent-particle optics (9 atoms, 4×4×4 k-mesh, 1 k-point for the optics, 17 empty bands): 13 s on 4 vCPUs (AMD EPYC).", "Together these used 4.5 vCPU-minutes."]}}